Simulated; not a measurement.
{"formula": "BaTiTeO6", "space_group": "P312", "property": "second-order optical susceptibility", "method": {"name": "r²SCAN perturbation theory to third order, for the electrons at low frequency with the ions held", "program": "The DFT code, with our own scripts for the figures over directions", "known_error": "In our tests on 17 crystals with gaps over 1.5 eV in r²SCAN, a main entry was typically 15% from the one measured with infrared light and at worst 3 times it, in NaNO₂, and small entries were far rougher."}, "notes": ["The response has local fields but no excitons, and keeps r²SCAN's own gap, which is about 3.0 eV on its k-mesh, though a mesh can miss the band edges.", "d is half of χ⁽²⁾, in Voigt's notation with x along a and z along c. Symmetry, and Kleinman's at low frequency, gives the entries that aren't listed, and all change sign in the inverted crystal.", "A powder's d is Kurtz and Perry's root mean square over orientations, which ignores phase matching. The largest d is a size, without its sign.", "Miller's ratio is the powder's d over the cube of the mean linear susceptibility.", "A direction in square brackets is a lattice vector's.", "The values leave out spin–orbit coupling.", "The remaining notes are on the crystal's structure and ground state.", "The gap in r²SCAN is typically 20 to 30% too narrow, by our tests."], "structure": {"cell": {"a": 5.233, "c": 5.748}, "sites": [["Ba", "1a", 0, 0, 0], ["Ti", "1d", "1/3", "2/3", 0.5], ["Te", "1f", "2/3", "1/3", 0.5], ["O", "6l", 0.3937, 0.0057, 0.6904]], "relaxed_in": "r²SCAN", "starting_structure": "a calculated one, made by putting other elements into a structure from the Materials Project or the Crystallography Open Database and relaxing it with the learned potential PET-OMat"}, "values": {"powder_d_pm_per_V": 2.56, "largest_d_with_pump_and_harmonic_polarised_alike_pm_per_V": 3.71, "light_polarised_for_that_d": "along [1 −1 0]", "d_pm_per_V": {"d22": 3.71}, "refractive_indices_for_light_polarised": {"across c": 2.004, "along c": 1.753}, "miller_ratio_pm_per_V": 0.13}, "ground_state": {"method": "r²SCAN", "program": "dft", "energy_above_hull_meV_per_atom": 0, "magnetic_order": "none"}, "run_times": {"this_property": ["r²SCAN DFPT Raman tensors and χ⁽²⁾ with their ground state (9 atoms, 100 k-points, further k-points of its own for the field's response): 32 s on 16 vCPUs (AMD EPYC)."]}}